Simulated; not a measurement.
{"formula": "Cs3NaAg2H6", "space_group": "P-3m1", "property": "effective masses", "method": {"name": "r²SCAN without spin–orbit coupling or phonons, as the bare bands' conductivity masses, averaged over each edge's carriers at 300 K", "program": "The DFT code and BoltzTraP2 26.3.1", "known_error": "In our tests against HSE06 with spin–orbit coupling, r²SCAN's mean masses were 8% off for the electrons of 12 semiconductors and 13% off for the holes of nine, which were mostly too light."}, "notes": ["A carrier's mass is the harmonic mean over directions.", "The distance to the next band is the least at one k-point, among the states within 0.1 eV of the edge.", "Coordinates of k are in the reciprocal axes of the conventional cell.", "The remaining notes are on the crystal's structure and ground state.", "The gap in r²SCAN is typically 20 to 30% too narrow, by our tests."], "structure": {"cell": {"a": 6.533, "c": 7.703}, "sites": [["Cs", "1a", 0, 0, 0], ["Cs", "2d", "1/3", "2/3", 0.2882], ["Na", "1b", 0, 0, 0.5], ["Ag", "2d", "1/3", "2/3", 0.713], ["H", "6i", 0.1753, 0.8247, 0.7024]], "relaxed_in": "r²SCAN", "starting_structure": "a calculated one from the Alexandria database"}, "values": {"electron_mass_mₑ": 1.5, "electron_masses_by_direction_mₑ": {"in the ab plane": 0.99, "along c": 19}, "electron_density_of_states_mass_mₑ": 2.7, "effective_density_of_conduction_states_at_300_K_per_cm3": 1.1e+20, "conduction_bottom_at": "near k = (0, 0, 0.25)", "distance_to_the_next_conduction_band_eV": 0.82, "hole_mass_mₑ": 1.3, "hole_masses_by_direction_mₑ": {"in the ab plane": 1.0, "along c": 3.4}, "hole_density_of_states_mass_mₑ": 3.3, "effective_density_of_valence_states_at_300_K_per_cm3": 1.5e+20, "valence_top_at": "L", "distance_to_the_next_valence_band_eV": 0.18}, "ground_state": {"method": "r²SCAN", "program": "dft", "energy_above_hull_meV_per_atom": 29, "magnetic_order": "none"}, "run_times": {"this_property": ["r²SCAN single point with band energies, 2 runs (12 atoms, 36 k-points): 6 s (bands at 1 k-point) and 12 s (bands at 31 k-points) on 4 vCPUs (Intel Xeon).", "r²SCAN single point with band energies, 4 runs (12 atoms, 36 k-points): from 6 s (bands at 320 k-points) to 13 s (bands at 255 k-points) on 16 vCPUs, summing to 40 s.", "BoltzTraP2, band interpolation and Boltzmann transport (12 atoms, 5 bands, 455 irreducible k-points): 4 s on 4 vCPUs (AMD EPYC).", "Together these used 12 vCPU-minutes."]}}